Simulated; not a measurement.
{"formula": "Mn3PdN", "space_group": "Pm-3m", "property": "Raman spectrum", "method": {"name": "harmonic modes at Γ, from force constants by displacements in r²SCAN", "program": "The DFT code, with our own scripts for the modes and their symmetries", "known_error": "In our tests on 8 metals, half of 23 measured Raman lines were met within 2.1%, but three were 13 to 15% off."}, "notes": ["The magnetic order has less symmetry than the atoms, and the modes are averaged over its domains, so any splitting that it causes is left out.", "Scattering by magnons is left out.", "The k-points can move a metal's low modes far: in our tests a denser mesh raised one by half in one metal, and made a large imaginary one real in another.", "The remaining notes are on the crystal's structure and ground state.", "r²SCAN can give a metal moments that are too large, or that the real one lacks, and can choose the wrong order.", "r²SCAN's large moments on Mn made several metals' volumes over 5% too large in our tests."], "caution": "The crystal's structure or ground state is in some doubt; see the notes after the results.", "structure": {"cell": {"a": 3.98}, "sites": [["Mn", "3c", 0, 0.5, 0.5], ["Pd", "1a", 0, 0, 0], ["N", "1b", 0.5, 0.5, 0.5]], "relaxed_in": "r²SCAN", "starting_structure": "a measured one from the Crystallography Open Database"}, "values": {"lines_allowed_by_symmetry": 0, "strongest_line_cm-1": null, "strongest_line_percent_of_area": null, "strongest_line_efficiency_1e-9_per_cm_per_sr": 0, "total_efficiency_1e-9_per_cm_per_sr": 0, "lines": [], "optical_modes_by_where_symmetry_allows_them": {"infrared": "3T1u", "neither Raman nor infrared": "T2u"}}, "ground_state": {"method": "r²SCAN", "program": "dft", "energy_above_hull_meV_per_atom": 0, "magnetic_order": "antiferromagnetic"}, "notes_on_the_results": {"notes": ["There is no first-order Raman line. Weaker scattering by pairs of phonons isn't calculated.", "A separate calculation of its harmonic spectrum, by frozen waves, found no imaginary mode at its own wavevectors.", "The remaining notes are on the crystal's structure and ground state.", "In its magnetic order, a distortion strains the crystal by up to 1.2% and shifts atoms by up to 0.05 Å, which is averaged out in the structure that is given."]}, "run_times": {"this_property": ["r²SCAN finite-difference Γ-point phonons with their ground state (10 atoms, 720 k-points, spin-polarised): 14 min on 16 vCPUs (AMD EPYC)."]}}